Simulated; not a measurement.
{"formula": "LaScIr2Al", "space_group": "I-4m2", "property": "electric field gradients and quadrupole couplings", "method": {"name": "r²SCAN", "program": "dft", "known_error": "These runs use's own PAW data, which differ from the ground state's."}, "notes": ["The gradients are for atoms at rest. Vzz is the tensor's principal value of largest size. A coupling is the size of eQVzz/h, for the isotope's tabulated quadrupole moment Q (Stone, IAEA, INDC(NDS)-0833, 2021).", "Spin–orbit coupling is left out, which can move the gradients at and beside Ir. In our tests it moved some heavy elements' by next to nothing, and Bi's in Bi₂Se₃ by over half."], "caution": "Some of these results are doubtful; see the notes after them.", "structure": {"cell": {"a": 4.162, "c": 11.729}, "sites": [["La", "2a", 0, 0, 0], ["Sc", "2c", 0, 0.5, 0.25], ["Ir", "4e", 0, 0, 0.3864], ["Al", "2d", 0, 0.5, 0.75]], "relaxed_in": "r²SCAN", "starting_structure": "a calculated one from the Alexandria database"}, "values": {"sites": {"La": {"Vzz_1e21_V_per_m2": 9.76, "asymmetry": 0.0, "isotope": "139La", "quadrupole_coupling_size_MHz": 48.6, "highest_NQR_line_MHz": 10.4}, "Sc": {"Vzz_1e21_V_per_m2": 2.27, "asymmetry": 0.0, "isotope": "45Sc", "quadrupole_coupling_size_MHz": 12.1, "highest_NQR_line_MHz": 2.59}, "Ir": {"Vzz_1e21_V_per_m2": 25.1, "asymmetry": 0.99, "isotope": "191Ir", "quadrupole_coupling_size_MHz": 496, "highest_NQR_line_MHz": 286}, "Al": {"Vzz_1e21_V_per_m2": 0.22, "asymmetry": 0.0, "isotope": "27Al", "quadrupole_coupling_size_MHz": 0.781, "highest_NQR_line_MHz": 0.234}}}, "ground_state": {"method": "r²SCAN", "program": "dft", "energy_above_hull_meV_per_atom": 44, "magnetic_order": "none"}, "notes_on_the_results": {"notes": ["By Löwdin's projections in the DFT code, Ir's d orbitals hold 8.18 electrons, and dxy + dx²−y² − (dxz + dyz)/2 − dz² is −0.09, with z along the axis of Vzz. These counts move charge from anions to cations, so they compare only between sites with like neighbours, and to about 0.03 electron. A positive imbalance makes Vzz more positive, but uneven p orbitals, which aren't counted, often outweigh it.", "The gradient at Ir is less sure than the known error says.", "At La, Sc and Al, a coarser mesh of k-points may change the gradient by up to a quarter, or by 0.04 × 10²¹ V/m² where it is small.", "Where the asymmetry is near 1, Vzz's sign and axis say little."]}, "run_times": {"this_property": ["r²SCAN single point with electric field gradients (5 atoms, 4,000 k-points): 39 s on 4 vCPUs (Intel Xeon).", "r²SCAN single point with electric field gradients on a coarser k-mesh as a check (5 atoms, 1,944 k-points): 52 s on 4 vCPUs (Intel Xeon).", "r²SCAN single point (5 atoms, 864 k-points): 19 s on 4 vCPUs (AMD EPYC).", "Together these used 7.3 vCPU-minutes."]}}